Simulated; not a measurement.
{"formula": "Ca4Al6O12Te", "space_group": "I-43m", "property": "vacancy", "of": {"defect": "Ca vacancy", "charge": 0}, "method": {"name": "r²SCAN supercell, relaxed in a fixed cell", "program": "dft", "known_error": "In 25 pure metals the vacancy's energy was 0.3 eV from the measured one on average and up to 1.1 eV off, and five vacancies other than O's in compounds with a gap were 0.2 to 1.1 eV too low; no alloy or metallic compound was checked, and of magnetic compounds only two oxides, whose O vacancies were 0.3 and 0.9 eV too high."}, "notes": ["It is in a supercell of 92 atoms that repeats every 13.0 Å.", "In the compound the chemical potential of Ca is at most its element's, and wherever it is lower, the vacancy costs less by as much.", "Only the neutral defect was calculated, though in a crystal with a gap a charged one may cost less.", "The values leave out spin–orbit coupling.", "The remaining notes are on the crystal's structure and ground state.", "The gap in r²SCAN is typically 20 to 30% too narrow, by our tests.", "With spin–orbit coupling a gap in r²SCAN is usually too narrow, so it needn't be nearer the real one than the gap without."], "caution": "Some of these results are doubtful; see the notes after them.", "values": {"formation_energy_with_its_atom_put_in_its_element_eV": 8.28, "the_same_with_no_atom_moved_eV": 9.72, "element_as": "fcc Ca (space group Fm-3m)", "change_of_net_moment_muB": 0.0}, "structure": {"cell": {"a": 9.161}, "sites": [["Ca", "8c", 0.1968, 0.1968, 0.1968], ["Al", "12d", 0.25, 0.5, 0], ["O", "24g", 0.1504, 0.1504, 0.4371], ["Te", "2a", 0, 0, 0]], "relaxed_in": "r²SCAN", "starting_structure": "a calculated one from the Materials Project"}, "ground_state": {"method": "r²SCAN", "program": "dft", "energy_above_hull_meV_per_atom": 0, "magnetic_order": "none"}, "notes_on_the_results": {"notes": ["Relaxing moves the nearest atoms: 3 O by 0.30 Å outwards on average. The distances that shorten by 0.4 Å or more, to under 3.6 Å, are 3 Ca–O from 3.09 to 2.52 Å.", "The crystal's gap in r²SCAN is 3.67 eV, and the vacancy leaves 2.0 holes in the valence band or near it. Electrons or holes crowd the band of so small a cell, and an estimate of that, 0.77 eV, has been taken off the energy. Even so, the vacancy's energy can lie 0.5 eV from a lone one's.", "Many real oxides, nitrides and halides trap a hole on one or two anions beside a cation's vacancy, and a functional without exact exchange tends to spread it. So such a vacancy's empty levels may lie much deeper in the gap, and nothing here shows that it is a shallow acceptor.", "A learned potential (PET-OMat) finds the crystal itself ready to distort, which may be its own error, so DFT started from the undistorted crystal. There was no general search for other minima, and one may be lower. A further starting structure for DFT had a new bond between two of the vacancy's anions. That gave the lowest form, though those anions moved apart again. Also relaxed: the same site from the undistorted crystal, 0.03 eV higher, but 0.51 eV lower without our estimates for crowded bands (its largest move is O's 0.35 Å and its shortest new contact is Ca–O at 2.51 Å)."]}, "run_times": {"this_property": ["The learned potential PET-OMat, relaxations of a supercell with a vacancy (91 atoms, 1 defect position): 2.9 min on 16 vCPUs (AMD EPYC).", "r²SCAN relaxation in a fixed cell, 5 runs (4 k-points): from 23 s (91 atoms, 8 steps) to 99 s (91 atoms, spin-polarised, 7 steps) on 16 vCPUs (AMD EPYC), summing to 4.4 min.", "r²SCAN single point, 5 runs (91 atoms): from 20 s (4 k-points, spin-polarised) to 66 s (16 k-points, spin-polarised) on 16 vCPUs (AMD EPYC), summing to 3.8 min.", "r²SCAN single point, 3 runs: from 10 s (23 atoms, 16 k-points) to 31 s (91 atoms, 4 k-points) on 4 vCPUs (AMD EPYC), summing to 54 s.", "Together these used 3.0 vCPU-hours.", "Its runs, timed or not, include those on the perfect crystal, but not any shared ones behind its element's energy."]}}